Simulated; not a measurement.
{"property": "capture of carriers at a defect's level", "host": "monoclinic HfO₂", "formula": "HfO2", "space_group": "P2_1/c", "defect": "Br on a site of O", "symbol": "Br_O", "level": "(0/-1)", "lies_on": "site 2 of O's 2 kinds (3 Hf at a mean 2.08 Å in the crystal)", "series": ["Capture at the levels of Br_O in monoclinic HfO₂", "Capture at the (0/-1) level of Br_O in monoclinic HfO₂, alone and with a neighbouring defect", "Capture at the (0/-1) level of defects on a site of O in monoclinic HfO₂", "Capture at the (0/-1) level of Br on an anion's site, in several hosts"], "method": "Every value is calculated by DFT, and not measured, in our plane-wave PAW DFT code. Each is under its method's name: the screened hybrid HSE06; DD-r²SCAN, which is r²SCAN with a share of 1/ε∞ = 0.22 of unscreened exact exchange; the middle-range hybrid HISS; or plain r²SCAN, whose gap is too narrow. The cell has 144 sites, on r²SCAN's lattice, with one mean-value k-point and smooth cutoffs centred on 510 eV (HSE06 and HISS) and 540 eV (DD-r²SCAN and r²SCAN). Each charge's start came from a search of many sites, shapes and spins in r²SCAN and HSE06. HSE06 relaxed those starts. To find two states that a downhill path joins, one charge's structure is then given the other charge and relaxed. Each method relaxed both states at those spins, and followed each along the line through the minima, with closed shells kept unpolarised. Lower electronic states were searched for at both minima's structures, and not at the other points. The points take a looser SCF tolerance than the default, which moved a test's energy by under 0.2 meV. Where the carrier leaves its orbital on the defect, the difference of the two curves is extended as a straight line. Levels have Kumagai and Oba's correction (Phys. Rev. B 89, 195205), and count from that method's own band edges. The ions beyond the cell are added, as a second vibration that a point charge displaces, to the relaxation energies, Huang–Rhys factors, light, barriers and cross-sections. Cross-sections follow Alkauskas, Yan and Van de Walle (Phys. Rev. B 90, 075202), on each method's anharmonic curves. All take HSE06's electron–phonon coupling with the bands within 26 meV of the edge, uncorrected for the cell's charge, and a point charge's Sommerfeld factor at HSE06's harmonic mean mass. That analysis is by our own code. There is no spin–orbit coupling, dispersion term, vibrational entropy or narrowing of the gap by vibrations.", "lab_check": {"result": "This kind missed most of the marks that were set before it was compared with measurements. Only its levels passed. The figures are HSE06's, mostly for Si, Ge and GaN, and no gate oxide or silicon nitride was checked.", "levels": "Passed in HSE06 and DD-r²SCAN, and missed in the other two. 55 of 57 were found, and missed by 0.13 eV on average (10% of the gap), and by up to 0.67. DD-r²SCAN's missed by 0.13, HISS's by 0.18 and r²SCAN's by 0.28. Differences within a host missed by 0.14 eV, which is 90% of their mean size, though those over 0.2 eV had the right sign in 93% of pairs. The only three in oxides (Ga₂O₃ and ZnO) were all about 0.4 eV too shallow (34 to 71% of their depth). HSE06's gaps of GaN and AlN are 8% too narrow, and the other hybrids' 5 to 16% too wide. Oxides' gaps may be further off.", "relaxation_energies": "Missed. 20 were too large by 0.17 eV on average (53% of the measured mean), as an offset and not a factor, and the other hybrids' were larger still. In GaN about 0.07 eV of that comes from how the measured ones are defined. Changes within a host were good to 28%, and those over 0.1 eV had the right sign in 96% of pairs. Ten phonon energies were 37% too low, largely as they leave out the ions beyond the cell.", "light": "Missed. All 16 energies were too low, by 0.45 eV on average (17%; DD-r²SCAN's missed by 12% and HISS's by 11%) and by up to 1.3 in ZnO, though changes over 0.2 eV within a host all had the right sign. Ten widths in GaN were within 11% on average, but their order was unreliable.", "cross_sections": "Missed badly. 30 of 44 got a value. The 16 that release under three times their relaxation energy were off by a median factor of 10, and by up to 10⁵. The other 14 were off by a median factor of about 6,000, and by up to 10¹⁰ or more, nearly all too low, as were all 7 at attractive centres.", "barriers": "Missed. The cross-sections' own had a value for only 11, which missed by 0.02 eV on average, or as much as their size. Of the 16 classical barriers on the curves, 8 were under 0.1 eV, and the rest were 0.12 to 2.3 eV. So a high barrier or a small cross-section here doesn't show that the real capture is slow."}, "known_error": "A random sample, of 69 levels of 25 defects, was repeated in HSE06 in a cell about twice as large, at one k-point. In gaps over 2 eV the levels moved by 0.3% of the gap on average, the relaxation energies by 1.5% of their mean and the barriers by 5% of theirs. In narrower gaps those were 1.3%, 7% and 27%, the last mostly in a few cases. Cross-sections typically moved under twofold, but at worst by over 10⁵ (in Ge). By the later, fuller set of those repeats, about one in nine distances between the minima, and one in seven Huang–Rhys factors, moved by 10% or more. Searching 26 crossings in all coordinates changed their barriers by about 20% of their mean, and lowered 5 by over 0.1 eV. In a small cell, VASP's HSE06 repeated 172 sums of the two relaxation energies to 0.3% of their mean in the wider gaps, and to 0.5% in the narrower. In one more it ended in another electronic state, and was 55% higher. A barrier that rests on an extended curve is rough. Searching 47 defects again, with three times the random moves, found a state that was over 0.1 eV lower at 5 of their 154 stable charges (3%), all in oxides.", "definitions": "Q is the mass-weighted distance along the straight line from the higher charge's minimum (x = 0) to the lower's (x = 1). A charge's relaxation energy is its energy at the other's structure above its own minimum. Its phonon energy is from the cell's curvature along Q about that minimum, and its Huang–Rhys factor counts the phonons in its relaxation. A barrier on the curves is the least classical energy at which the two states meet, with the carrier at its band's edge. Tunnelling or a crossing off the line can make a real activation energy far lower, and a repulsive centre's field adds to it. Marcus's is (released − λ)²/4λ, for the mean relaxation energy λ, where the two are within twofold. A capture is inverted if it releases more than the final charge's relaxation energy. Light's energies are vertical ones, between the level and that band's edge. They're given where they lie in the gap and both charges keep the carrier on the defect, and don't show that it glows. A width is at half height, for a Gaussian. It takes one vibration along the line for all those in the cell, and so is narrower than they would give wherever soft and stiff ones both take part. A cross-section is for direct capture by many phonons alone, into one final structure, and is the coefficient over √(3kT/m), with the density-of-states mass. It leaves out capture through excited or hydrogen-like states, other vibrations, Auger capture and light, so a real one can be far larger. The carrier is taken to be in its band, though many oxides trap holes by themselves. A host's atom between the sites, with an empty site beside it, has sometimes just swung aside by about 1 Å, with its bonds whole. A small v is a vacancy.", "notes_with_values_in_HSE06_unless_they_name_another_method": ["In this host HSE06 traps a hole with no defect, about 0.11 eV from its band's edge. So a defect binds one only by as much as its level is deeper than that.", "Some of these results are doubtful; see the notes after them."], "band_gap_eV": {"HSE06": 5.72, "DD-r²SCAN": 6.58, "HISS": 6.58, "r²SCAN": 4.59}, "level_above_valence_band_eV": {"HSE06": 5.5, "DD-r²SCAN": 6.08, "HISS": 6.31, "r²SCAN": 4.61}, "distance_between_the_minima_u½Å": {"HSE06": 1.86, "DD-r²SCAN": 1.97, "HISS": 2.01, "r²SCAN": 1.52}, "longest_move_of_an_atom_Å": {"HSE06": 0.13, "DD-r²SCAN": 0.13, "HISS": 0.13, "r²SCAN": 0.11}, "part_of_each_relaxation_energy_from_ions_beyond_the_cell_eV": 0.28, "states": [{"charge": 0, "net_spin_μB": 1, "structure_in_HSE06": "One Br lies 0.75 Å from a 3-fold site of O, with 3 Hf at 2.49 to 2.69 Å and 9 O at 2.60 to 3.04 Å. Only an atom's twelve nearest neighbours are counted, and others may be as near as the last.", "relaxation_energy_eV": {"HSE06": 0.68, "DD-r²SCAN": 0.73, "HISS": 0.76, "r²SCAN": 0.52}, "phonon_energy_meV": {"HSE06": 30, "DD-r²SCAN": 30, "HISS": 31, "r²SCAN": 28}, "Huang_Rhys_factor": {"HSE06": 16.0, "DD-r²SCAN": 18.0, "HISS": 19.0, "r²SCAN": 12.0}}, {"charge": -1, "net_spin_μB": 0, "structure_in_HSE06": "One Br lies 0.74 Å from a 3-fold site of O, with 3 Hf at 2.50 to 2.69 Å and 9 O at 2.59 to 3.04 Å. Only an atom's twelve nearest neighbours are counted, and others may be as near as the last.", "relaxation_is_a_rough_one_from_an_extended_curve_in": "r²SCAN", "relaxation_energy_eV": {"HSE06": 0.54, "DD-r²SCAN": 0.59, "HISS": 0.62, "r²SCAN": 0.4}, "phonon_energy_meV": {"HSE06": 28, "DD-r²SCAN": 28, "HISS": 29, "r²SCAN": 24}, "Huang_Rhys_factor": {"HSE06": 13.0, "DD-r²SCAN": 14.0, "HISS": 15.0, "r²SCAN": 8.5}}], "electron_capture": {"reaction": "Br_O(0) + e⁻ → Br_O(-1)", "centre": "neutral", "energy_released_eV": {"HSE06": 0.22, "DD-r²SCAN": 0.5, "HISS": 0.26, "r²SCAN": -0.03}, "barrier_on_the_curves_eV": {"HSE06": 0.06, "DD-r²SCAN": 0.0, "HISS": 0.06}, "Marcus's_barrier_eV": {"HSE06": 0.06, "DD-r²SCAN": 0.01, "HISS": 0.07, "r²SCAN": 0.13}, "absorbed_light_that_frees_the_carrier_eV": {"HSE06": 0.9, "DD-r²SCAN": 1.23, "HISS": 1.02, "r²SCAN": 0.49}, "doubts_on_the_cross_section": "A value over 2.7e-14 cm² passes what s-wave scattering allows at 300 K, so it only shows that the capture is very fast.", "direct_multiphonon_cross_section_at_300_K_cm²": {"HSE06": 1.1e-14, "DD-r²SCAN": 7.5e-14, "HISS": 9e-15, "r²SCAN": 3.6e-16}, "its_range_among_the_hybrids_in_decades": 0.9, "in_HSE06": {"coupling_eV_per_u½Å": 0.077, "coupling_taken_at": "Br_O(-1)", "Sommerfeld_factor_at_300_K": 1.0, "coefficient_at_300_K_cm³_per_s": 1e-07, "cross_section_cm²": {"150 K": 1.2e-14, "450 K": 1.1e-14}, "its_activation_energy_near_300_K_eV": 0.0}}, "hole_capture": {"reaction": "Br_O(-1) + h⁺ → Br_O(0)", "centre": "attractive", "energy_released_eV": {"HSE06": 5.5, "DD-r²SCAN": 6.08, "HISS": 6.31, "r²SCAN": 4.61}, "barrier_on_the_curves_eV": {"HSE06": "over 2.5", "DD-r²SCAN": "over 2.5", "HISS": "over 2.5", "r²SCAN": "over 2.5"}, "Marcus's_barrier_eV": {"HSE06": "over 2.5", "DD-r²SCAN": "over 2.5", "HISS": "over 2.5", "r²SCAN": "over 2.5"}, "emitted_light_eV": {"HSE06": 4.82, "DD-r²SCAN": 5.35, "HISS": 5.55, "r²SCAN": 4.09}, "its_width_at_0_K_eV": {"HSE06": 0.46, "DD-r²SCAN": 0.47, "HISS": 0.47, "r²SCAN": 0.43}, "doubts_on_the_cross_section": "In HSE06 the capture releases over three times its relaxation energy, where one vibration gives far too little, and other routes usually take over. An attractive centre often captures much faster through its hydrogen-like states.", "direct_multiphonon_cross_section_at_300_K_cm²": {"HSE06": "under 1e-24", "DD-r²SCAN": "under 1e-24", "HISS": "under 1e-24", "r²SCAN": "under 1e-24"}, "in_HSE06": {"coupling_eV_per_u½Å": 0.012, "coupling_taken_at": "Br_O(0)", "Sommerfeld_factor_at_300_K": 15.0}}, "agreement_between_methods": {"the_level_lies": {"in the gap's upper half": "HSE06, DD-r²SCAN and HISS", "outside the gap": "r²SCAN"}, "the_lower_barrier_on_the_curves_is": {"the electron's": "HSE06, DD-r²SCAN, HISS and r²SCAN"}, "the_electron's_capture_is": {"not inverted": "HSE06, DD-r²SCAN, HISS and r²SCAN"}, "the_hole's_capture_is": {"inverted": "HSE06, DD-r²SCAN, HISS and r²SCAN"}, "range_of_λ_among_the_hybrids_as_percent_of_its_mean": 12}, "atoms_in_HSE06": {"orbital_that_takes_the_carrier": "By Löwdin's projections at x = 0.5 and one k-point, which can make like atoms differ, it has 36% on Hf1 (mostly d), 18% on Hf6 (mostly d), 7% on Hf5 (mostly d) and 6% on Hf4 (mostly d), and 9% on the half of the atoms that is furthest from the defect.", "bonds_and_near_distances_that_change_most_Å_from_0_to_-1": ["O5–Hf1 2.243 → 2.344", "O6–Hf5 2.138 → 2.067", "O6–Hf1 2.083 → 2.149", "Hf1–O1 2.170 → 2.214", "Hf6–O8 2.152 → 2.194", "Hf1–O4 2.149 → 2.107"], "columns": "atom | place at x = 0, in Å from the defect's middle | move to x = 1, in Å | moments at x = 0 and 1, in μB | Bader charges likewise", "nearest_atoms": ["Br1 | 0.00 0.00 0.00 | -0.04 0.00 0.00 | 0.02 0.00 | -0.61 -0.62", "Hf1 | -2.27 0.93 0.39 | -0.02 0.04 0.06 | 0.38 0.00 | 2.38 2.15", "Hf2 | 1.19 -2.18 -0.20 | -0.01 0.01 0.00 | 0.00 0.00 | 2.68 2.68", "O1 | -0.87 2.43 -0.32 | 0.04 0.01 -0.02 | 0.03 0.00 | -1.36 -1.35", "Hf3 | 0.57 0.34 2.60 | -0.01 0.00 -0.01 | 0.01 0.00 | 2.72 2.71", "O2 | 0.42 -1.50 -2.22 | 0.00 0.00 0.00 | 0.00 0.00 | -1.36 -1.37", "O3 | 2.06 -0.90 1.55 | -0.01 0.00 -0.01 | 0.00 0.00 | -1.41 -1.42", "O4 | -1.23 1.36 2.21 | 0.00 0.00 0.01 | 0.00 0.00 | -1.38 -1.38", "O5 | -2.62 -0.73 -1.08 | 0.00 -0.03 -0.02 | 0.01 0.00 | -1.41 -1.41", "O6 | -3.76 1.90 1.49 | -0.11 0.03 0.07 | 0.05 0.00 | -1.42 -1.43", "Hf4 | -2.36 2.89 3.00 | -0.02 0.01 -0.03 | 0.03 0.00 | 2.75 2.69", "Hf5 | -4.57 0.25 2.57 | 0.03 0.00 -0.02 | 0.04 0.00 | 2.74 2.67", "Hf6 | -4.12 3.32 -0.08 | 0.04 -0.03 0.03 | 0.19 0.00 | 2.64 2.52", "O7 | -2.96 4.38 1.56 | 0.00 0.06 0.02 | 0.02 0.00 | -1.41 -1.42", "O8 | -4.89 3.98 -1.98 | 0.01 0.00 0.00 | 0.00 0.00 | -1.36 -1.36"]}, "curves_in_HSE06": {"columns": "x | Q in u½Å | the cell's energy in eV above its own minimum, of Br_O(0) | of Br_O(-1). Brackets mark a point that the curve leaves out, as one charge's electrons are changing their state there or before it, and a dash one that wasn't obtained.", "points": ["-3.15 | -5.84 | 2.626 | –", "-2.70 | -5.00 | 1.812 | –", "-1.33 | -2.46 | 0.508 | (0.832)", "-0.60 | -1.12 | 0.129 | (0.529)", "0.00 | 0.00 | 0.000 | 0.258", "0.25 | 0.46 | 0.024 | 0.156", "0.50 | 0.93 | 0.096 | 0.073", "0.75 | 1.39 | 0.219 | 0.019", "1.00 | 1.86 | 0.392 | 0.000", "1.68 | 3.12 | 1.128 | 0.160", "2.30 | 4.27 | 2.140 | 0.615", "2.94 | 5.45 | 3.507 | 1.406", "3.61 | 6.69 | 5.293 | 2.602"]}, "host_crystal": {"primitive_cell_Å": ["5.1136 0.0000 -0.0068", "0.0000 5.1816 0.0000", "-0.8647 0.0000 5.2237"], "supercell_matrix": [[-1, 2, -1], [1, 2, 1], [2, -1, -1]], "nearest_image_Å": 12.4, "means_over_directions_in_r²SCAN": {"optical_permittivity": 4.55, "static_permittivity": 17.6, "mean_longitudinal_optical_phonon_meV": 83}, "masses_of_one_band_and_valley_in_HSE06": {"electron": {"density_of_states": 1.6, "harmonic_mean": 1.3}, "hole": {"density_of_states": 3.1, "harmonic_mean": 2.7}}}, "notes_on_the_results": {"notes_with_values_in_HSE06_unless_they_name_another_method": ["In r²SCAN the level lies outside the gap, so one of the two charges would give up its carrier to a band."]}, "run_times": ["HSE06 relaxation and search for lower electronic states in our DFT code, 3 runs (144 atoms): 38 to 43 s each on one H200.", "HSE06 in our DFT code: both charges' relaxations, the points of both curves, and the searches for lower electronic states (144 atoms): 305 s on one H200.", "HSE06 relaxation of the perfect supercell, and band edges in the primitive cell, in our DFT code (144 atoms): 19 s on one H200.", "HSE06 electron–phonon couplings with the band edges in our DFT code (144 atoms): 157 s on one H200.", "DD-r²SCAN in our DFT code: both charges' relaxations, the points of both curves, and the searches for lower electronic states (144 atoms): 400 s on one H200.", "DD-r²SCAN relaxation of the perfect supercell, and band edges in the primitive cell, in our DFT code (144 atoms): 17 s on one H200.", "HISS in our DFT code: both charges' relaxations, the points of both curves, and the searches for lower electronic states (144 atoms): 374 s on one H200.", "HISS relaxation of the perfect supercell, and band edges in the primitive cell, in our DFT code (144 atoms): 49 s on one H200.", "r²SCAN in our DFT code: both charges' relaxations, the points of both curves, and the searches for lower electronic states (144 atoms): 1,654 s on 32 vCPUs (AMD EPYC).", "r²SCAN relaxation of the perfect supercell, and band edges in the primitive cell, in our DFT code (144 atoms): 20 s on 32 vCPUs (AMD EPYC)."]}